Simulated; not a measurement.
{"material": "amorphous SiO₂/largely crystalline HfO₂ with an oxide layer of 50% Gd and 50% Ta", "family": "dipole layers between amorphous silica and largely crystalline hafnia", "design": {"dopant": "Gd", "codopant": "Ta", "share": 50}, "added_cations_1e14_per_cm2": {"Gd": 3.63, "Ta": 3.63}, "method": "Learned potentials made this structure. NEP89 quenched the two films, and PET-MAD relaxed them, and then, with every mass set to 25 u, melted the middle of the stack at 5000 K, held it at 3200 K for 4.5 ps, cooled it to 1400 K in 9 ps and then to 100 K, and relaxed it. r²SCAN in VASP at 420 eV (PAW, Γ point, dipole correction) then relaxed it for up to 12 steps, towards 0.12 eV/Å. Atoms tagged 0 stayed where the potentials put them, and those tagged 2 moved as one body. A threshold shift is the vacuum step of a blank, which is the same stack with a layer of HfO₂, less this stack's. The learned potential is poor for open 4f shells, so it melted Y in place of Gd, and only the DFT relaxation tells the two apart. There Gd is trivalent, with its 4f electrons held in the core, so their levels are left out of the gap. Our DFT code has no PAW file of Eu, Gd or Yb with 4f in the core, so VASP calculated these cells. The undoped ones are our DFT code's.", "check_against_measurements": "This method missed its check: for six elements, differences between mean shifts were 0.32 V off, where 0.25 was allowed and predicting no change gives 0.44. That supports a large change's direction, and not its size. The other quantities are unchecked. Measured with Gd alone, in other stacks: about −0.35 V from a cap of unknown dose, though +0.11 V without the gate's silicon overlayer (Caraveo-Frescas et al., Applied Physics Letters, 2012).", "limits": "There is no silicon channel, gate metal or fixed charge, and the layer was put at the interface by hand. The potentials have no explicit long-range electrostatics. PET-MAD's energies favour large dipoles more than r²SCAN's do, so it probably exaggerates differences between layers. The slab's free faces can set its gap. The melt's height is fixed by an assumed volume for each oxide, which the added thickness mostly repeats.", "note": "This is one small glass. Its step scatters from glass to glass by 0.6 to 1.2 V, depending on the layer, so only the mean of many is a prediction. A state's shares are of its weight inside VASP's PAW spheres, and another division would give other shares.", "zero_of_the_shifts": "The blank only adds HfO₂ to HfO₂, which should shift nothing, yet its vacuum step lies 0.26 ± 0.05 V from that of the stack with no layer, for an unknown cause. So the zero of these shifts is unsure by about that much, and those from the blank were mostly more negative than the measured ones. This layer's mean shift is negative from the blank and positive from the stack with no layer, so the calculation doesn't show which way it moves a threshold.", "threshold_shift_of_all_cells_V": {"mean": -0.164, "standard_error": 0.07, "cells": 128, "mean_from_the_stack_with_no_layer": 0.1}, "r2SCAN": {"vacuum_step_hafnia_less_silica_eV": -0.32, "slab_gap_eV": 3.439, "highest_filled_state_shares": {"O": 0.92, "Si": 0.0, "Hf": 0.08, "Ta": 0.0, "Gd": 0.0}, "lowest_empty_state_shares": {"O": 0.14, "Si": 0.0, "Hf": 0.09, "Ta": 0.73, "Gd": 0.04}, "threshold_shift_V": -0.957, "largest_force_left_eV_per_angstrom": 0.755, "dopants": {"Gd": {"effective_coordination_number": 5.21, "oxygen_bond_angstrom": 2.278, "share_of_its_oxygens_on_Si": 0.19, "share_of_its_oxygens_on_Hf": 0.86}, "Ta": {"effective_coordination_number": 4.7, "oxygen_bond_angstrom": 1.928, "share_of_its_oxygens_on_Si": 0.0, "share_of_its_oxygens_on_Hf": 0.82}}, "Si_O_Si_bridges": 45, "oxygens_on_one_Si": 6, "O_O_bonds": 0}, "structure_from_the_learned_potentials": {"cell_angstrom": [10.5, 10.5, 30.0], "elements": "O O O O O O Si O Si Si Si O O O O O Si Si Si O O O O O O Si Si Si O O O Si O O O O Si O O O O Si O O O O Si Si O O Si Si O O Si O O O O O Si Si Si Si O O O Si O O O Si O O Hf O O Hf Hf Hf O O O Hf O O O O Hf O O O Hf O O Hf O O O O Hf O Hf O O Hf O O O O O O Hf Hf Hf O Hf Hf O O O Hf Hf O Hf O O O Hf O Hf O O O O O O O O Hf Hf O O Hf O O O O Ta O Ta O Ta O O Gd O O O Gd O Ta Gd O O Gd O O", "tags": "010001100100101110101101100111011110100001101111011100001100000110101010222211121121122122122121222111221222211122111111122211121211212121222211111111111111111111111111", "positions_angstrom": [[2.609, 7.785, 8.444], [6.964, 5.352, 11.871], [5.663, 5.964, 8.661], [4.306, 8.141, 6.496], [8.296, 1.01, 6.332], [7.996, 7.89, 12.194], [9.037, 2.041, 11.924], [8.242, 5.737, 7.656], [5.286, 4.387, 8.595], [10.439, 4.502, 11.994], [10.488, 8.053, 6.61], [6.395, 3.799, 7.585], [1.437, 5.112, 12.261], [2.153, 3.563, 5.876], [5.586, 3.821, 10.092], [1.107, 9.76, 9.768], [2.107, 5.895, 10.981], [8.825, 5.439, 6.17], [1.252, 8.192, 9.279], [3.838, 4.085, 7.933], [5.133, 0.63, 10.758], [4.608, 7.15, 13.644], [0.274, 1.742, 6.166], [8.347, 1.205, 13.077], [6.09, 10.23, 13.146], [6.728, 1.001, 6.663], [0.624, 3.317, 6.41], [4.768, 0.087, 12.281], [7.806, 7.101, 9.844], [7.895, 2.925, 11.136], [6.477, 1.127, 8.29], [5.931, 0.068, 9.452], [0.058, 7.556, 16.154], [7.173, 9.681, 10.101], [5.764, 3.234, 12.63], [6.797, 8.0, 7.68], [1.082, 3.595, 9.482], [1.538, 8.068, 6.092], [9.853, 0.628, 8.36], [2.889, 5.972, 6.42], [6.051, 10.086, 6.239], [4.382, 7.723, 12.163], [1.356, 1.982, 9.674], [4.785, 4.361, 5.516], [4.073, 1.339, 13.117], [2.254, 4.685, 9.878], [4.972, 2.51, 13.8], [0.306, 0.7, 9.683], [9.567, 6.902, 5.872], [1.163, 7.136, 10.505], [7.166, 8.221, 10.836], [8.014, 6.304, 12.706], [9.976, 4.324, 5.84], [4.895, 9.647, 8.56], [7.15, 6.618, 8.473], [6.222, 2.207, 5.679], [3.797, 9.271, 12.207], [3.48, 6.571, 11.427], [7.487, 4.775, 5.407], [0.604, 3.731, 7.964], [3.409, 4.463, 6.399], [5.507, 8.925, 7.242], [6.265, 3.812, 5.965], [6.579, 3.85, 11.386], [5.633, 7.872, 11.153], [0.049, 7.833, 8.262], [10.352, 4.107, 10.409], [2.859, 7.511, 6.86], [9.469, 5.695, 12.378], [9.984, 9.557, 6.261], [9.83, 1.016, 10.94], [9.77, 0.587, 6.753], [8.801, 3.522, 22.579], [1.808, 8.773, 22.586], [7.051, 10.187, 23.065], [3.551, 1.127, 24.593], [7.243, 2.18, 20.591], [0.054, 0.838, 19.389], [3.525, 5.414, 19.056], [5.303, 2.274, 24.167], [3.504, 4.478, 17.038], [0.983, 7.606, 18.601], [3.556, 8.818, 24.544], [8.911, 3.36, 20.497], [8.883, 10.043, 19.074], [1.804, 6.051, 22.777], [7.054, 6.378, 24.589], [0.206, 9.885, 20.828], [7.053, 4.937, 23.063], [1.804, 3.523, 22.582], [10.011, 4.266, 16.591], [5.306, 3.52, 22.58], [3.552, 10.186, 23.068], [0.045, 7.377, 20.838], [8.803, 8.771, 22.583], [5.393, 8.321, 17.012], [0.054, 6.378, 24.591], [5.302, 0.8, 22.779], [7.053, 1.128, 24.589], [6.998, 4.415, 16.744], [5.157, 3.046, 16.745], [8.728, 4.597, 18.728], [8.802, 2.275, 24.164], [3.554, 3.569, 24.538], [0.305, 10.388, 17.394], [1.805, 7.522, 24.169], [1.803, 0.801, 22.778], [0.052, 1.129, 24.591], [3.555, 6.376, 24.589], [9.207, 2.176, 18.558], [4.036, 1.494, 17.324], [1.477, 4.97, 18.445], [0.053, 10.188, 23.067], [3.553, 4.937, 23.063], [8.904, 8.66, 20.495], [9.166, 9.97, 15.053], [5.523, 3.308, 20.566], [1.566, 8.529, 16.818], [8.382, 7.047, 19.364], [6.802, 2.044, 17.507], [3.156, 7.045, 20.278], [5.304, 7.523, 24.165], [1.803, 2.274, 24.167], [0.052, 8.819, 24.542], [6.957, 5.669, 18.514], [3.772, 4.468, 20.741], [4.869, 1.499, 19.912], [8.803, 0.798, 22.776], [1.776, 8.471, 20.36], [5.301, 8.772, 22.58], [7.338, 0.407, 14.542], [7.022, 9.494, 20.856], [5.304, 6.049, 22.774], [5.285, 9.614, 18.533], [7.051, 8.82, 24.539], [2.537, 9.472, 18.502], [7.053, 3.571, 24.541], [3.517, 7.639, 16.436], [0.05, 3.57, 24.538], [0.053, 4.938, 23.064], [8.804, 7.523, 24.168], [8.804, 6.05, 22.777], [10.247, 2.008, 20.874], [10.306, 6.038, 19.326], [5.359, 4.173, 18.682], [5.186, 6.785, 18.782], [6.589, 9.393, 15.845], [4.303, 3.623, 14.789], [1.388, 4.084, 16.61], [3.452, 9.848, 20.801], [3.502, 0.604, 18.922], [8.906, 1.888, 15.744], [8.461, 3.157, 17.062], [1.961, 1.558, 19.185], [10.078, 3.081, 12.695], [5.072, 8.348, 20.453], [6.984, 4.801, 20.782], [1.203, 2.264, 16.044], [6.962, 7.077, 17.042], [8.516, 7.841, 15.608], [5.969, 1.909, 14.988], [0.15, 0.582, 15.717], [6.984, 0.587, 19.146], [1.49, 9.935, 15.2], [7.81, 6.384, 14.276], [3.686, 5.804, 14.97], [10.332, 4.812, 20.87], [1.662, 5.171, 15.199]]}, "structure_after_r2SCAN": {"cell_angstrom": [10.5, 10.5, 30.0], "elements": "O O O O O O Si O Si Si Si O O O O O Si Si Si O O O O O O Si Si Si O O O Si O O O O Si O O O O Si O O O O Si Si O O Si Si O O Si O O O O O Si Si Si Si O O O Si O O O Si O O Hf O O Hf Hf Hf O O O Hf O O O O Hf O O O Hf O O Hf O O O O Hf O Hf O O Hf O O O O O O Hf Hf Hf O Hf Hf O O O Hf Hf O Hf O O O Hf O Hf O O O O O O O O Hf Hf O O Hf O O O O Ta O Ta O Ta O O Gd O O O Gd O Ta Gd O O Gd O O", "tags": "010001100100101110101101100111011110100001101111011100001100000110101010222211121121122122122121222111221222211122111111122211121211212121222211111111111111111111111111", "positions_angstrom": [[2.609, 7.785, 8.444], [6.958, 5.2, 11.709], [5.663, 5.964, 8.661], [4.306, 8.141, 6.496], [8.296, 1.01, 6.332], [7.906, 7.761, 12.252], [8.886, 1.841, 11.998], [8.242, 5.737, 7.656], [5.286, 4.387, 8.595], [10.307, 4.409, 12.054], [10.488, 8.053, 6.61], [6.395, 3.799, 7.585], [1.337, 5.044, 12.324], [2.153, 3.563, 5.876], [5.51, 3.73, 10.048], [1.08, 9.74, 9.786], [2.047, 5.837, 11.052], [8.825, 5.439, 6.17], [1.25, 8.183, 9.287], [3.838, 4.085, 7.933], [4.881, 0.739, 10.548], [4.103, 7.514, 14.0], [0.274, 1.742, 6.166], [8.313, 0.952, 13.186], [5.717, 10.306, 12.836], [6.728, 1.001, 6.663], [0.624, 3.317, 6.41], [4.387, 0.147, 11.995], [7.672, 7.131, 9.889], [7.692, 2.667, 11.219], [6.477, 1.127, 8.29], [5.872, 0.097, 9.442], [-0.798, 7.122, 15.821], [6.96, 9.648, 10.253], [5.511, 3.224, 12.596], [6.797, 8.0, 7.68], [1.011, 3.58, 9.51], [1.538, 8.068, 6.092], [9.853, 0.628, 8.36], [2.889, 5.972, 6.42], [6.051, 10.086, 6.239], [4.167, 7.785, 12.373], [1.262, 1.975, 9.746], [4.785, 4.361, 5.516], [3.595, 1.39, 12.713], [2.216, 4.636, 9.954], [4.464, 2.488, 13.556], [0.247, 0.666, 9.721], [9.567, 6.902, 5.872], [1.209, 7.117, 10.518], [7.001, 8.166, 10.962], [7.86, 6.154, 12.7], [9.976, 4.324, 5.84], [4.895, 9.647, 8.56], [7.15, 6.618, 8.473], [6.222, 2.207, 5.679], [3.504, 9.264, 11.952], [3.348, 6.44, 11.806], [7.487, 4.775, 5.407], [0.604, 3.731, 7.964], [3.409, 4.463, 6.399], [5.507, 8.925, 7.242], [6.265, 3.812, 5.965], [6.446, 3.709, 11.375], [5.508, 7.738, 11.458], [0.049, 7.833, 8.262], [10.287, 4.137, 10.435], [2.859, 7.511, 6.86], [9.371, 5.601, 12.511], [9.984, 9.557, 6.261], [9.724, 0.906, 10.953], [9.77, 0.587, 6.753], [7.715, 2.933, 22.278], [0.722, 8.184, 22.284], [5.966, 9.598, 22.763], [2.466, 0.538, 24.292], [6.171, 1.644, 20.25], [-0.981, 0.358, 19.124], [2.482, 4.909, 18.819], [4.217, 1.685, 23.866], [2.466, 4.079, 16.719], [-0.182, 7.224, 18.329], [2.471, 8.229, 24.243], [7.834, 2.822, 20.232], [7.882, 9.528, 18.722], [0.719, 5.462, 22.475], [5.968, 5.789, 24.287], [-0.886, 9.362, 20.54], [5.967, 4.348, 22.761], [0.718, 2.934, 22.28], [9.014, 3.918, 16.414], [4.22, 2.931, 22.279], [2.467, 9.597, 22.766], [-1.056, 6.838, 20.557], [7.717, 8.182, 22.281], [4.35, 8.098, 16.296], [-1.031, 5.789, 24.289], [4.216, 0.211, 22.477], [5.968, 0.539, 24.287], [5.978, 4.084, 16.491], [4.173, 2.732, 16.486], [7.594, 4.13, 18.511], [7.716, 1.686, 23.862], [2.469, 2.98, 24.237], [-0.64, 10.082, 17.082], [0.72, 6.933, 23.867], [0.718, 0.212, 22.476], [-1.033, 0.54, 24.29], [2.469, 5.787, 24.288], [8.195, 1.727, 18.326], [3.062, 1.123, 17.009], [0.461, 4.58, 18.188], [-1.032, 9.599, 22.765], [2.468, 4.348, 22.761], [7.863, 8.158, 20.169], [8.334, 9.544, 14.877], [4.481, 2.793, 20.278], [0.59, 8.15, 16.592], [7.36, 6.608, 18.903], [5.794, 1.731, 17.279], [2.015, 6.533, 19.946], [4.218, 6.934, 23.863], [0.718, 1.685, 23.865], [-1.033, 8.23, 24.24], [5.85, 5.292, 18.189], [2.734, 3.951, 20.48], [3.79, 0.976, 19.645], [7.717, 0.209, 22.475], [0.69, 7.981, 20.09], [4.216, 8.183, 22.278], [6.758, 0.252, 14.439], [5.987, 8.972, 20.511], [4.218, 5.46, 22.472], [4.174, 9.128, 18.037], [5.965, 8.231, 24.237], [1.471, 9.021, 18.283], [5.968, 2.982, 24.239], [2.429, 7.262, 16.077], [-1.035, 2.981, 24.236], [-1.033, 4.349, 22.762], [7.718, 6.934, 23.866], [7.718, 5.461, 22.475], [9.184, 1.473, 20.62], [9.264, 5.533, 19.06], [4.308, 3.669, 18.399], [4.118, 6.178, 18.636], [5.756, 9.319, 15.599], [3.625, 3.553, 14.45], [0.419, 3.744, 16.328], [2.349, 9.327, 20.546], [2.465, 0.173, 18.564], [7.999, 1.51, 15.616], [7.461, 2.811, 16.894], [0.911, 1.113, 18.86], [9.92, 2.961, 12.664], [3.984, 7.884, 20.08], [5.924, 4.24, 20.555], [0.302, 1.945, 15.717], [5.702, 6.77, 16.705], [7.637, 7.569, 15.672], [5.242, 1.728, 14.787], [-0.68, 0.24, 15.372], [5.938, 0.07, 18.742], [0.682, 9.564, 14.975], [7.303, 6.108, 14.182], [2.586, 5.585, 14.421], [9.253, 4.272, 20.569], [0.634, 4.807, 14.879]]}, "run_times": ["melt and quench of 2 cells with the learned potential PET-MAD, 64 runs (168 atoms): 2,312 to 5,656 s each on 4 vCPUs (AMD EPYC, Intel Xeon).", "r²SCAN relaxation in VASP, 128 runs (168 atoms): 1,260 to 5,704 s each on 16 vCPUs (AMD EPYC, Intel Xeon).", "HSE06 single point in VASP, 4 runs (168 atoms): 2,047 to 4,325 s each on 16 vCPUs (AMD EPYC)."]}